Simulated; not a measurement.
{"material": "amorphous SiO₂/largely crystalline HfO₂ with an oxide layer of 50% Bi and 50% Ca", "family": "dipole layers between amorphous silica and largely crystalline hafnia", "design": {"dopant": "Ca", "codopant": "Bi", "share": 50}, "added_cations_1e14_per_cm2": {"Bi": 3.63, "Ca": 3.63}, "method": "Learned potentials made this structure. NEP89 quenched the two films, and PET-MAD relaxed them, and then, with every mass set to 25 u, melted the middle of the stack at 5000 K, held it at 3200 K for 4.5 ps, cooled it to 1400 K in 9 ps and then to 100 K, and relaxed it. r²SCAN at 500 eV (PAW, Γ point, dipole correction) then relaxed it for up to 12 steps, towards 0.12 eV/Å. Atoms tagged 0 stayed where the potentials put them, and those tagged 2 moved as one body. The undoped stacks' and crystalline oxides' values were calculated beforehand in the DFT code, with the same PAW files. A threshold shift is the vacuum step of a blank, which is the same stack with a layer of HfO₂, less this stack's.", "check_against_measurements": "This method missed its check: for six elements, differences between mean shifts were 0.32 V off, where 0.25 was allowed and predicting no change gives 0.44. That supports a large change's direction, and not its size. The other quantities are unchecked. No measured shift was compared for Bi. No measured shift was compared for Ca.", "limits": "There is no silicon channel, gate metal or fixed charge, and the layer was put at the interface by hand. The potentials have no explicit long-range electrostatics. PET-MAD's energies favour large dipoles more than r²SCAN's do, so it probably exaggerates differences between layers. The slab's free faces can set its gap. The melt's height is fixed by an assumed volume for each oxide, which the added thickness mostly repeats.", "note": "This is one small glass. Its step scatters from glass to glass by 0.6 to 1.2 V, depending on the layer, so only the mean of many is a prediction. A state's shares are as the DFT code divides it among the atoms, and another division would give other shares.", "zero_of_the_shifts": "The blank only adds HfO₂ to HfO₂, which should shift nothing, yet its vacuum step lies 0.26 ± 0.05 V from that of the stack with no layer, for an unknown cause. So the zero of these shifts is unsure by about that much, and those from the blank were mostly more negative than the measured ones.", "threshold_shift_of_all_cells_V": {"mean": -0.897, "standard_error": 0.081, "cells": 127, "mean_from_the_stack_with_no_layer": -0.626}, "r2SCAN": {"vacuum_step_hafnia_less_silica_eV": 0.048, "slab_gap_eV": 2.679, "highest_filled_state_shares": {"O": 0.94, "Si": 0.0, "Hf": 0.03, "Ca": 0.01, "Bi": 0.02}, "lowest_empty_state_shares": {"O": 0.41, "Si": 0.01, "Hf": 0.02, "Ca": 0.01, "Bi": 0.54}, "threshold_shift_V": -1.314, "largest_force_left_eV_per_angstrom": 0.105, "dopants": {"Bi": {"effective_coordination_number": 3.44, "oxygen_bond_angstrom": 2.182, "share_of_its_oxygens_on_Si": 0.36, "share_of_its_oxygens_on_Hf": 0.79}, "Ca": {"effective_coordination_number": 4.84, "oxygen_bond_angstrom": 2.329, "share_of_its_oxygens_on_Si": 0.43, "share_of_its_oxygens_on_Hf": 0.62}}, "Si_O_Si_bridges": 43, "oxygens_on_one_Si": 10, "O_O_bonds": 0}, "structure_from_the_learned_potentials": {"cell_angstrom": [10.5, 10.5, 29.0], "elements": "O O Si O O O O O O Si Si O Si Si Si O O O Si O O O Si O O O Si Si O O Si O O O Si O Si O O Si O O O O O Si O Si O Si Si O O Si Si Si O O O O O Si O O O O Si Si O O O O Hf O O Hf Hf O O Hf O O O Hf O O O O O O O O O Hf O O O Hf Hf O O Hf O Hf O O Hf O Hf O Hf O O O Hf O Hf Hf O O O O O Hf Hf O Hf Hf Hf Hf O O O O O O Hf O O O O Hf O O O O O Ca Bi O Ca O O O Bi Bi Ca Ca Bi O O O", "tags": "011110111000001011111011111000010110111000100010011000110110111011010101211221211111222112112222112221111222212121111222221121121111112211222222111111111111111111", "positions_angstrom": [[4.499, 5.243, 7.975], [2.29, 2.521, 9.188], [6.483, 6.881, 14.179], [9.816, 6.121, 12.749], [5.266, 9.254, 11.147], [5.368, 9.921, 7.804], [7.339, 7.904, 15.117], [9.46, 10.474, 9.95], [10.128, 6.55, 10.184], [0.792, 3.009, 8.625], [7.914, 2.068, 6.351], [8.447, 5.785, 8.484], [2.76, 0.124, 5.61], [0.438, 2.083, 5.84], [8.523, 6.462, 9.917], [2.792, 8.955, 5.197], [1.548, 7.251, 11.775], [8.056, 8.055, 9.98], [10.477, 7.111, 11.651], [6.412, 7.523, 12.652], [9.838, 8.606, 11.822], [0.823, 3.657, 5.456], [5.311, 7.632, 11.49], [5.144, 3.817, 10.282], [7.63, 10.077, 11.691], [10.019, 1.334, 12.198], [2.758, 1.174, 9.974], [3.788, 9.513, 7.998], [1.086, 4.467, 7.906], [6.609, 2.054, 5.346], [2.963, 7.455, 6.028], [5.445, 6.605, 10.187], [4.731, 3.863, 5.72], [4.923, 3.599, 12.922], [4.578, 5.247, 9.656], [4.02, 1.155, 5.192], [2.759, 6.117, 11.842], [0.839, 4.917, 17.79], [6.216, 0.853, 9.774], [8.201, 5.135, 7.027], [9.337, 1.757, 5.598], [6.716, 5.608, 6.458], [6.928, 0.542, 14.94], [8.079, 3.522, 7.055], [2.84, 0.066, 7.23], [6.01, 0.874, 8.22], [3.908, 7.248, 12.195], [5.057, 2.26, 5.878], [9.622, 5.495, 6.257], [10.338, 1.18, 10.669], [4.93, 2.768, 11.606], [3.342, 8.028, 7.505], [1.396, 0.926, 5.15], [5.08, 5.308, 6.445], [0.927, 5.256, 16.195], [8.436, 5.187, 12.643], [7.493, 1.018, 7.541], [3.713, 1.74, 11.155], [7.468, 5.608, 13.857], [1.676, 6.366, 6.045], [3.115, 5.529, 10.343], [6.163, 0.108, 11.198], [10.234, 2.599, 9.785], [4.261, 6.503, 5.647], [3.43, 10.245, 9.466], [7.903, 5.552, 11.122], [0.707, 5.04, 6.394], [8.757, 9.291, 10.806], [0.707, 1.94, 7.422], [2.415, 5.053, 12.937], [5.08, 1.998, 7.491], [6.004, 1.492, 12.055], [9.105, 4.76, 22.311], [5.608, 10.145, 20.243], [7.489, 9.095, 18.366], [3.854, 2.174, 23.416], [7.354, 2.175, 23.418], [1.92, 4.034, 15.672], [5.603, 6.123, 23.791], [2.498, 9.105, 18.716], [9.063, 7.257, 19.774], [0.964, 7.842, 19.053], [3.603, 5.101, 17.464], [9.544, 8.653, 18.429], [0.35, 8.897, 22.035], [9.106, 3.318, 23.84], [3.853, 8.896, 22.032], [3.69, 3.196, 19.209], [6.966, 0.942, 17.516], [3.857, 6.175, 21.833], [6.097, 2.153, 19.809], [3.439, 0.16, 14.19], [7.348, 8.895, 22.033], [9.098, 10.009, 22.318], [7.351, 6.176, 21.833], [9.099, 0.875, 23.79], [10.096, 4.934, 15.28], [0.158, 5.959, 19.521], [5.601, 10.013, 22.321], [7.358, 3.646, 22.024], [2.102, 3.316, 23.834], [0.145, 1.149, 19.73], [5.088, 9.289, 16.329], [3.782, 0.339, 16.173], [9.132, 4.693, 20.173], [0.354, 6.177, 21.831], [5.606, 4.763, 22.309], [5.602, 0.878, 23.797], [0.35, 7.42, 23.421], [9.129, 10.077, 20.168], [3.852, 7.421, 23.421], [1.999, 1.484, 16.415], [9.098, 8.564, 23.845], [5.762, 5.065, 20.104], [0.44, 0.252, 16.049], [1.166, 2.492, 18.849], [7.441, 3.697, 19.574], [0.352, 2.173, 23.415], [2.101, 6.121, 23.787], [3.856, 3.645, 22.023], [2.102, 0.874, 23.788], [0.35, 0.926, 21.831], [9.592, 7.009, 17.24], [7.332, 0.456, 19.492], [7.348, 7.42, 23.422], [0.741, 9.602, 14.407], [2.493, 3.201, 17.539], [2.101, 10.008, 22.316], [7.049, 9.643, 16.282], [3.84, 5.48, 19.382], [5.106, 6.411, 14.828], [8.761, 2.038, 19.509], [4.448, 2.351, 16.366], [0.319, 10.377, 18.152], [3.859, 0.926, 21.834], [2.101, 8.564, 23.844], [4.242, 1.396, 19.851], [2.068, 10.415, 20.229], [7.349, 0.926, 21.834], [0.354, 3.646, 22.021], [5.599, 8.567, 23.85], [2.105, 4.76, 22.309], [9.102, 6.123, 23.789], [5.604, 3.32, 23.836], [2.344, 9.34, 16.714], [3.778, 0.335, 18.288], [9.956, 1.739, 15.104], [8.126, 1.426, 13.328], [9.806, 7.494, 15.238], [9.266, 9.48, 16.336], [3.715, 7.302, 16.395], [8.821, 3.657, 12.903], [1.489, 6.71, 15.764], [7.15, 3.991, 17.726], [6.608, 2.596, 16.204], [2.158, 9.755, 12.93], [3.894, 4.486, 14.561], [6.88, 7.437, 19.972], [0.307, 3.33, 13.932], [2.021, 5.204, 20.189], [3.798, 7.508, 18.853], [1.38, 0.61, 10.632]]}, "structure_after_r2SCAN": {"cell_angstrom": [10.5, 10.5, 29.0], "elements": "O O Si O O O O O O Si Si O Si Si Si O O O Si O O O Si O O O Si Si O O Si O O O Si O Si O O Si O O O O O Si O Si O Si Si O O Si Si Si O O O O O Si O O O O Si Si O O O O Hf O O Hf Hf O O Hf O O O Hf O O O O O O O O O Hf O O O Hf Hf O O Hf O Hf O O Hf O Hf O Hf O O O Hf O Hf Hf O O O O O Hf Hf O Hf Hf Hf Hf O O O O O O Hf O O O O Hf O O O O O Ca Bi O Ca O O O Bi Bi Ca Ca Bi O O O", "tags": "011110111000001011111011111000010110111000100010011000110110111011010101211221211111222112112222112221111222212121111222221121121111112211222222111111111111111111", "positions_angstrom": [[4.499, 5.243, 7.975], [2.289, 2.518, 9.176], [6.503, 7.068, 14.171], [9.866, 6.149, 12.752], [5.288, 9.308, 11.092], [5.368, 9.921, 7.804], [7.326, 8.131, 15.094], [9.535, 10.492, 9.96], [10.146, 6.557, 10.178], [0.792, 3.009, 8.625], [7.914, 2.068, 6.351], [8.447, 5.785, 8.484], [2.76, 0.124, 5.61], [0.438, 2.083, 5.84], [8.542, 6.49, 9.911], [2.792, 8.955, 5.197], [1.577, 7.283, 11.726], [8.102, 8.094, 9.944], [10.507, 7.13, 11.639], [6.434, 7.641, 12.619], [9.856, 8.618, 11.82], [0.823, 3.657, 5.456], [5.336, 7.691, 11.451], [5.202, 3.853, 10.257], [7.663, 10.114, 11.667], [9.986, 1.422, 12.213], [2.774, 1.202, 9.995], [3.788, 9.513, 7.998], [1.086, 4.467, 7.906], [6.609, 2.054, 5.346], [2.963, 7.455, 6.028], [5.478, 6.644, 10.162], [4.731, 3.863, 5.72], [4.981, 3.672, 12.89], [4.612, 5.276, 9.652], [4.02, 1.155, 5.192], [2.794, 6.168, 11.818], [0.905, 5.172, 17.788], [6.231, 0.896, 9.765], [8.201, 5.135, 7.027], [9.337, 1.757, 5.598], [6.716, 5.608, 6.458], [6.877, 0.759, 14.949], [8.079, 3.522, 7.055], [2.84, 0.066, 7.23], [6.01, 0.874, 8.22], [3.937, 7.305, 12.15], [5.057, 2.26, 5.878], [9.622, 5.495, 6.257], [10.357, 1.222, 10.709], [4.98, 2.819, 11.588], [3.342, 8.028, 7.505], [1.396, 0.926, 5.15], [5.08, 5.308, 6.445], [0.965, 5.472, 16.196], [8.44, 5.29, 12.683], [7.493, 1.018, 7.541], [3.762, 1.794, 11.132], [7.501, 5.792, 13.894], [1.676, 6.366, 6.045], [3.153, 5.556, 10.331], [6.2, 0.151, 11.188], [10.245, 2.613, 9.787], [4.261, 6.503, 5.647], [3.406, 10.258, 9.462], [7.916, 5.624, 11.148], [0.707, 5.04, 6.394], [8.796, 9.319, 10.8], [0.707, 1.94, 7.422], [2.467, 5.122, 12.932], [5.08, 1.998, 7.491], [6.04, 1.535, 12.043], [9.163, 5.112, 22.284], [5.645, 10.484, 20.201], [7.534, 9.396, 18.367], [3.912, 2.526, 23.389], [7.412, 2.527, 23.391], [1.979, 4.282, 15.652], [5.66, 6.475, 23.764], [2.572, 9.389, 18.691], [9.135, 7.594, 19.801], [1.019, 8.15, 18.988], [3.658, 5.378, 17.416], [9.591, 8.947, 18.438], [0.408, 9.249, 22.008], [9.164, 3.67, 23.813], [3.911, 9.248, 22.005], [3.768, 3.499, 19.17], [7.038, 1.217, 17.485], [3.915, 6.527, 21.806], [6.149, 2.468, 19.762], [3.508, 0.296, 14.137], [7.406, 9.247, 22.006], [9.156, 10.361, 22.291], [7.409, 6.528, 21.806], [9.157, 1.227, 23.764], [10.115, 5.092, 15.332], [0.217, 6.27, 19.495], [5.659, 10.365, 22.294], [7.416, 3.998, 21.998], [2.16, 3.668, 23.807], [0.207, 1.448, 19.698], [5.129, 9.513, 16.372], [3.864, 0.584, 16.117], [9.187, 5.023, 20.134], [0.412, 6.529, 21.804], [5.664, 5.115, 22.282], [5.66, 1.23, 23.77], [0.408, 7.772, 23.394], [9.195, 10.399, 20.138], [3.91, 7.773, 23.394], [2.07, 1.727, 16.281], [9.155, 8.916, 23.818], [5.826, 5.39, 20.058], [0.517, 0.456, 16.039], [1.278, 2.717, 18.777], [7.501, 4.006, 19.555], [0.41, 2.525, 23.388], [2.159, 6.473, 23.76], [3.914, 3.997, 21.996], [2.16, 1.226, 23.761], [0.407, 1.278, 21.805], [9.586, 7.244, 17.282], [7.393, 0.78, 19.474], [7.406, 7.772, 23.395], [0.777, 9.798, 14.382], [2.603, 3.429, 17.48], [2.159, 10.36, 22.289], [7.082, 9.872, 16.289], [3.896, 5.74, 19.34], [5.113, 6.611, 14.797], [8.825, 2.353, 19.478], [4.523, 2.621, 16.29], [0.358, 10.666, 18.114], [3.917, 1.278, 21.807], [2.159, 8.916, 23.817], [4.294, 1.684, 19.819], [2.14, 10.719, 20.194], [7.407, 1.278, 21.808], [0.412, 3.998, 21.994], [5.657, 8.919, 23.823], [2.163, 5.112, 22.282], [9.16, 6.475, 23.762], [5.662, 3.672, 23.809], [2.405, 9.609, 16.678], [3.796, 0.671, 18.223], [9.95, 1.922, 15.148], [8.117, 1.555, 13.338], [9.79, 7.684, 15.27], [9.304, 9.685, 16.304], [3.721, 7.526, 16.377], [8.784, 3.761, 12.985], [1.466, 6.942, 15.736], [7.209, 4.254, 17.7], [6.7, 2.862, 16.183], [2.22, 9.811, 12.943], [3.982, 4.622, 14.539], [6.93, 7.742, 19.956], [0.306, 3.498, 13.994], [2.076, 5.519, 20.159], [3.834, 7.787, 18.812], [1.419, 0.683, 10.742]]}, "run_times": ["melt and quench of 2 cells with the learned potential PET-MAD, 64 runs (162 atoms): 3,067 to 6,773 s each on 4 vCPUs (AMD EPYC, Intel Xeon).", "r²SCAN relaxation, 128 runs (162 atoms): 112 to 903 s each on 16 vCPUs (AMD EPYC, Intel Xeon).", "HSE06 single point, 4 runs (162 atoms): 463 to 796 s each on 16 vCPUs (AMD EPYC)."]}